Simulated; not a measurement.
{"formula": "AgHg2BSe4", "space_group": "I-4", "property": "relaxed structure and formation energy", "method": {"name": "r²SCAN+rVV10", "program": "dft", "known_error": "On compounds with a large volume per atom in our tests, it missed measured formation enthalpies by 0.06 eV per atom and volumes by 1.7% on average. Its competing phases and elements may have used any of our builds. Put on one zero, their energies agreed within 0.13 meV per atom in nine of ten, but about one magnetic run in fifty ended in another state."}, "notes": ["A learned potential took the relaxation's first steps, and DFT finished it. No distortion of lower symmetry was looked for, except any that an order of spins or orbitals brings, so the crystal may be unstable against one.", "The hull is built from a list of measured and predicted phases of these elements, in the same method. Most of those were relaxed by a learned potential and then loosely by DFT, which in a few left the potential's cell as it was.", "In our tests the cohesive energies of 22 transition metals missed by 0.4 eV per atom on average, and a compound carries its elements' errors in proportion.", "A label such as Hg1 counts that element's sites, in the structure's order.", "Our list of phases has no other structure of this formula, so none was compared.", "r²SCAN+rVV10 puts Cu's and Ag's filled d levels too high, so such a compound's gap is typically 0.6 to 1.1 eV too narrow, and can close.", "With spin–orbit coupling a gap in r²SCAN+rVV10 is usually too narrow, so it needn't be nearer the real one than the gap without."], "caution": "Some of these results are doubtful; see the notes after them.", "values": {"formation_energy_eV_per_atom": -0.164, "energy_above_hull_meV_per_atom": 49, "cohesive_energy_eV_per_atom": 2.88, "band_gap_eV": 0.1, "gap_is_direct": true, "least_direct_gap_eV": 0.1, "density_g_per_cm3": 7.31, "volume_Å3_per_atom": 23.73, "magnetic_order": "none", "formation_energy_with_spin_orbit_eV_per_atom": -0.168, "band_gap_with_spin_orbit_eV": 0.0, "states_at_fermi_level_with_spin_orbit_per_eV_per_atom": 0.004, "dimensions_of_bonding": 3, "is_polar": false, "nearest_neighbours_Å": {"B–Se": 2.07, "Ag–Se": 2.6, "Hg–Se": 2.66}, "neighbours": {"Ag": "4 Se at 2.60 Å [AgSe₄ tetrahedron, angles 103 to 113°]", "Hg1": "4 Se at 2.66 Å [HgSe₄ tetrahedron, angles 105 to 112°]", "Hg2": "4 Se at 2.71 Å [HgSe₄ tetrahedron, angles 102 to 126°]", "B": "4 Se at 2.07 Å", "Se": "1 B at 2.07 Å, 1 Ag at 2.60 Å and 2 Hg at 2.66 and 2.71 Å"}, "lowest_mixture_of_other_formulas": [{"formula": "HgSe", "space_group": "P3_221", "share_of_atoms": 0.5, "formation_energy_eV_per_atom": -0.254, "structure_is_from": "the Materials Project"}, {"formula": "BSe", "space_group": "C2/m", "share_of_atoms": 0.25, "formation_energy_eV_per_atom": -0.238, "structure_is_from": "our own calculations"}, {"formula": "AgSe2", "space_group": "Pa-3", "share_of_atoms": 0.125, "formation_energy_eV_per_atom": -0.088, "structure_is_by_analogy": true}, {"formula": "Ag2Se", "space_group": "P2_12_12_1", "share_of_atoms": 0.125, "formation_energy_eV_per_atom": -0.125, "structure_is_from": "the Materials Project"}], "energy_above_that_mixture_meV_per_atom": 49}, "structure": {"cell": {"a": 5.777, "c": 11.376}, "sites": [["Ag", "2a", 0, 0, 0], ["Hg", "2b", 0, 0, 0.5], ["Hg", "2c", 0, 0.5, 0.25], ["B", "2d", 0, 0.5, 0.75], ["Se", "8g", 0.1994, 0.2916, 0.8583]], "relaxed_in": "r²SCAN+rVV10", "before_relaxation": {"source": "a calculated one from the Alexandria database", "space_group": "I-4", "cell": {"a": 5.886, "c": 11.551}, "sites": [["Ag", "2a", 0, 0, 0], ["Hg", "2b", 0, 0, 0.5], ["Hg", "2c", 0, 0.5, 0.25], ["B", "2d", 0, 0.5, 0.75], ["Se", "8g", 0.1966, 0.2929, 0.8578]]}}, "notes_on_the_results": {"notes": ["The values with spin–orbit coupling rest on a further run, with no atom moved. All the others leave it out. The states at the Fermi level that it has with the coupling are averaged over about 0.1 eV, and the mesh of k-points doesn't resolve so few.", "With a gap as narrow as this crystal's, r²SCAN+rVV10 can put the wrong valley lowest, as it does in Ge.", "Through its 4 Se, Ag shares corners with 8 Hg and 4 B. Through its 4 Se, each Hg shares corners with 4 Ag, 4 Hg (Hg–Se–Hg 98°) and 4 B. Through its 4 Se, B shares corners with 4 Ag and 8 Hg.", "The formation energy is relative to fcc Ag, solid Hg, α-rhombohedral B and trigonal Se.", "The HgSe in the mixture lies 24 meV per atom below its usual form, which is in space group F-43m (COD 9000047).", "No moments survive from a start with parallel spins.", "The band gap is direct, at Γ.", "With spin–orbit coupling any gap is at most 0.05 eV."]}, "run_times": {"relaxation_and_ground_state": ["The learned potential PET-MAD, first guess at the structure, which DFT may not use (8 atoms): 9 s on 4 vCPUs (Intel Xeon).", "r²SCAN+rVV10 single point, 6 runs (8 atoms): from 8 s (75 k-points, light settings) to 19 s (256 k-points) on 4 vCPUs (AMD EPYC), summing to 77 s.", "r²SCAN+rVV10 relaxation (8 atoms, 200 k-points, 5 steps): 10 s on 16 vCPUs (AMD EPYC).", "r²SCAN+rVV10 single point with band energies (8 atoms, 128 k-points, bands at 97 k-points): 10 s on 16 vCPUs (AMD EPYC).", "r²SCAN+rVV10 single point with band energies, 2 runs (8 atoms, 128 k-points, bands at 3 k-points): 12 to 13 s each on 4 vCPUs (AMD EPYC).", "r²SCAN+rVV10+SOC single point with band energies (8 atoms, 75 k-points, bands at 7 k-points): 13 s on 16 vCPUs (AMD EPYC).", "r²SCAN+rVV10+SOC single point with density of states (8 atoms, 5×5×5 k-mesh, 10×10×10 k-mesh for the density of states): 96 s on 16 vCPUs (AMD EPYC).", "Together these used 42 vCPU-minutes."]}}